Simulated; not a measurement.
{"material": "amorphous GeO₂", "defect": "Y in place of Ge", "method": "These results are calculated by density functional theory, in the hybrid HSE06 unless a key names another functional. The film is modelled by 6 periodic cells, with no surface, which were chosen from 11 for a low energy and a wide gap. First the learned potential PET-MAD-S 1.6 quenched them from the melt at about 60 K/ps, with springs to keep hot anions from pairing. r²SCAN then aged each by keeping whichever of over 100 local disturbances lowered it, and r²SCAN+rVV10 relaxed it to zero stress. Plain r²SCAN then relaxed its atoms once more. Each site is a random Ge atom of a cell. The film only relaxes about the defect, and isn't melted or annealed with it, so an impurity that was there during growth may be bonded otherwise. Our plane-wave PAW DFT code relaxed each charge at fixed volume and spin, first in r²SCAN (500 eV) from distorted starts and from the neighbouring charges' structures, and then in HSE06 (450 eV) from the best of those, at the k-point (¼, ¼, ¼), with Γ too for the band edges. Spin–orbit coupling and zero-point motion are left out. Charged cells have Kumagai and Oba's correction, and vertical levels that of Gake et al., both in our own code, with the film's dielectric constants from perturbation theory in r²SCAN, at Γ in one to three of its cells.", "known_error": "In our tests, mostly on vacancies, H and main-group guests in oxides and nitrides, a site's thermodynamic level in HSE06 moved by 0.05 eV in VASP at the same structures (root mean square), by 0.2 in a cell four times as large, and by 0.2 with 60% more starts, which moved a mean of six sites by 0.1. Most hardly moved, and a few by 1 eV or more. Those starts moved HSE06's vertical levels by 0.4 eV, and formation energies in both HSE06 and r²SCAN by 0.2, apart from two sites in Si₃N₄. Where we compared them, HSE06's gaps of such cells lay from about 1.5 eV under measured ones (SiO₂ and AlN) to about 1 over (Nb₂O₅), so whether a level near an edge is in a real film's gap isn't settled.", "check_against_measurements": "In HSE06, eleven vertical levels in amorphous oxides were 0.9 eV from measured absorption, photoemission and detrapping energies (root mean square), which misses our bar of 0.6, though an absorption also has the attraction that these leave out. The error in a change was 1.2 eV, against 2.1 for predicting none. HSE06's thermodynamic levels in two silicate glasses failed against redox potentials in melts: under 80% of pairs were in order, and changes were worse than predicting none. A melt compensates each charge and these cells don't, and the errors follow the defect's charge, by about 1 eV for each unit.", "definitions": "A level is the Fermi level at which two relaxed charges are equal in energy, whatever barrier lies between them. A vertical level keeps the atoms of its first charge, and has no attraction between electron and hole. Each method's edges are its own highest filled and lowest empty levels of the same cell with nothing added. They can be tail states, and they and the film's own traps can lie on the miscoordinated atoms that a fast quench leaves. U is the level at which a charge gains an electron less that at which it loses one. It is given only at sites where every carrier is on or beside the defect, and the spin on the Y changes in both steps with no bond between anions made or broken, so its mean needn't be the difference of the mean levels. A carrier counts as spread if under about half of it lies in a sphere of 15 atoms' volume. So small a cell can't hold a shallow, hydrogen-like state. A state with no unpaired electron is spin-restricted. Each method has its own state of each charge, which is the lowest that it found, except that one with a spread carrier has to be 0.7 eV lower to count, and one with a carrier trapped elsewhere 0.5 eV. Charges that weren't tried can be lower, as the film itself can trap further carriers. A bond is any contact within 0.45 Å of the covalent radii's sum that no third atom bridges at over 80°. Formation energies have the Fermi level at the method's own valence edge, and exchange atoms with hcp Y and Ge. They leave out what the glass itself gained, where undoing the defect shows a gain. If the Y held all the change, its formal valence would be the charge plus 4.", "charges_tried": ["0", "−1"], "sites": 6, "levels": [{"charges": "0/−1", "above_valence_edge_in_hse06_ev": {"mean": 2.08, "standard_deviation": 0.26, "sites": 6}, "below_conduction_edge_in_hse06_ev": {"mean": 3.14, "standard_deviation": 0.33, "sites": 6}, "above_valence_edge_by_site_in_hse06_ev": [1.9, 1.93, 2.31, 2.02, 1.83, 2.5], "above_valence_edge_in_r2scan_ev": {"mean": 1.29, "standard_deviation": 0.25, "sites": 6}, "notes_on_hse06": ["At all 6 sites the spin changes on the atoms beside the Y, and hardly on the Y itself."]}], "vertical_levels": [{"from_charge": "0", "to_charge": "−1", "above_valence_edge_in_hse06_ev": {"mean": 4.12, "standard_deviation": 0.35, "sites": 6}, "below_conduction_edge_in_hse06_ev": {"mean": 1.1, "standard_deviation": 0.39, "sites": 6}, "above_valence_edge_by_site_in_hse06_ev": [4.03, 4.06, 4.29, 4.03, 3.62, 4.69]}, {"from_charge": "−1", "to_charge": "0", "above_valence_edge_in_hse06_ev": {"mean": 0.73, "standard_deviation": 0.19, "sites": 5}, "below_conduction_edge_in_hse06_ev": {"mean": 4.52, "standard_deviation": 0.29, "sites": 5}, "above_valence_edge_by_site_in_hse06_ev": [0.55, 0.57, 0.89, null, 0.67, 0.95], "notes_on_hse06": ["At 1 of the 6 sites there is no value, as a carrier lay away from the defect, the orbital nearest the gap wasn't the defect's, the changed state wasn't found on it, or a calculation failed. The mean leaves such sites out."]}], "states_in_hse06": [{"charge": "0", "sites_by_where_its_carriers_lie": {"on or beside the defect": 6}, "sites_where_it_is_the_lowest_of_the_charges_tried_somewhere_in_the_gap": 6, "sites_by_unpaired_electrons": {"1": 6}, "sites_by_element_with_most_spin": {"O": 6}, "spin_on_the_added_Y_where_the_state_has_unpaired_electrons": {"mean": -0.01, "standard_deviation": 0.01, "sites": 6}, "bonds_of_the_added_Y": {"O": {"mean_number": 5.5, "mean_length_angstrom": 2.27}}, "formation_energy_in_r2scan_ev": {"mean": -2.3, "standard_deviation": 0.42, "sites": 6}}, {"charge": "−1", "sites_where_it_is_the_lowest_of_the_charges_tried_somewhere_in_the_gap": 6, "sites_by_unpaired_electrons": {"0": 6}, "bonds_of_the_added_Y": {"O": {"mean_number": 5.2, "mean_length_angstrom": 2.25}}, "formation_energy_in_r2scan_ev": {"mean": -1.01, "standard_deviation": 0.36, "sites": 6}}], "film": {"cells": 6, "atoms_in_a_cell": {"Ge": 36, "O": 72}, "atoms_of_all_its_cells_by_number_of_bonds_in_r2scan": {"Ge": {"4": 215, "5": 1}, "O": {"2": 431, "3": 1}}, "density_in_r2scan_rvv10_g_per_cm3": 3.62, "static_dielectric_constant_in_r2scan": 5.36, "electronic_dielectric_constant_in_r2scan": 2.6, "gap_in_hse06_ev": 5.22, "gap_in_r2scan_ev": 3.94, "cells_found_to_trap_one_hole_stably_with_nothing_added_in_hse06": "6 of 6", "level_of_that_hole_above_valence_edge_in_hse06_ev": {"mean": 0.5, "standard_deviation": 0.11, "sites": 6}, "cells_found_to_trap_one_electron_stably_with_nothing_added_in_hse06": "1 of 6"}, "run_times": ["a batch of r²SCAN relaxations in our DFT code, 50 runs (108 atoms): 17 to 1,102 s each on 16 vCPUs (AMD EPYC).", "a batch of r²SCAN single points in our DFT code, 6 runs (108 atoms): 11 to 20 s each on 16 vCPUs (AMD EPYC).", "a batch of HSE06 relaxations in our DFT code, 24 runs (108 atoms): 105 to 3,267 s each on 16 vCPUs (AMD EPYC).", "a batch of HSE06 single points in our DFT code, 12 runs (108 atoms): 38 to 6,872 s each on 16 vCPUs (AMD EPYC)."]}